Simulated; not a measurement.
{"reaction": "TiH(NEtMe)3 → Ti(NEtMe)2 + HNEtMe", "what": "Reductive elimination of H–NEtMe from tris(ethylmethylamido)hydridotitanium, in the gas", "ligands": {"NEtMe": "ethylmethylamido"}, "about": "Each species is calculated as one uncharged molecule in vacuum, in its lowest form found, whatever its form in a real solid, liquid or vapour. Molecules are chosen to fill series, and some have never been made.", "series": ["Reductive elimination of H–X from TiHX3, in the gas"], "method": {"program": "The DFT code, in Gaussian basis sets, with all electrons and scalar relativity (X2C).", "structures": "Shapes, conformers and spins were searched with the learned potential OrbMol-v2. The lowest few of each spin were then relaxed in PBE0-D3(BJ), which also gave the harmonic vibrations. That used x2c-TZVPPall on C and H, and the energies' basis on other atoms.", "energies": "Single points on those structures, each with a search for lower electronic states, in x2c-TZVPPall (quadruple zeta from K on) with added diffuse functions, and with no counterpoise correction. Open shells are unrestricted, and so is a singlet where that lowers it. Each species has the spin that is lowest in ωB97M-V, which is the main method. ωB97M(2) is a double hybrid. Its second-order term can fail badly for a partly filled d shell, above all in the first row.", "CCSD(T)": "On restricted Hartree–Fock orbitals, in x2c-TZVPPall, plus MP2's change on going to x2c-QZVPPall with added diffuse functions. Hf to Hg instead have cc-pwCVTZ-PP and cc-pwCVQZ-PP, with core potentials. The valence is correlated, with any shells just under it, and the rest is frozen. It isn't extrapolated to a complete basis.", "thermal_terms": "An ideal gas at 1 bar, of rigid rotors with PBE0-D3(BJ)'s unscaled harmonic vibrations. The entropy of modes under about 100 cm⁻¹ is damped by Grimme's formula. Only one conformer counts, so entropies and free energies of floppy molecules are rough. All the methods share these terms, and the spin–orbit shift.", "charges_and_bond_orders": "Intrinsic charges and spin populations come from the DFT code's own form of intrinsic atomic orbitals, and bond orders are Wiberg–Mayer indices in similar orbitals.", "spin_orbit_coupling": "Only degenerate radicals' first-order lowering is counted, from their PBE0 orbitals, or for a free atom from the DFT code's built-in PBE atom."}, "check_against_measurements": "This reaction counts as unchecked, as the check had too few cases like it. On 16 measured enthalpies of reductive elimination (of H2, CH4, SiH4 or a halogen, mostly from groups 13 and 14), ωB97M-V is off by a mean of 11 kJ/mol (3.7%), and passes the marks that were set beforehand.", "check_of_the_search": "Of 139 random reactions that were searched again, with 2.5 times the effort and other random starts, 0 of 263 species and 2 of 32 saddles came out over 4 kJ/mol lower. The largest fall in a barrier was 41 kJ/mol (13%). The reaction enthalpies moved by a mean of 0.1 kJ/mol (0.04%). That leaves out 1 whose repeat hadn't ended.", "doubts": ["Some of these results are doubtful; see the notes after them."], "products_less_reactants": {"enthalpy_at_298_K_kJ_per_mol": {"ωB97M-V": 231.0, "PBE0-D3(BJ)": 224.9, "r²SCAN-D4": 247.1, "ωB97M(2)": 252.4, "CCSD(T)": 271.2}, "agreement": "The 5 values agree on its sign. They span 46 kJ/mol, or 20% of ωB97M-V's.", "its_parts_kJ_per_mol": {"ωB97M-V electronic energy": 223.6, "spin–orbit shift": 0.0, "PBE0-D3(BJ) zero-point energy": 7.8, "heating to 298 K": -0.4}, "PBE0-D3(BJ)_entropy_at_298_K_J_per_mol_K": 208, "ωB97M-V_Gibbs_energy_at_1_bar_kJ_per_mol": {"298 K": 169, "500 K": 125, "700 K": 82}, "D3(BJ)_dispersion's_part_of_PBE0's_value_kJ_per_mol": 29.0}, "barrier": {"path": "One step, in the reactant's spin, in which a hydrogen moves from the centre to the ligand, which leaves. No other mechanism was searched, and one may be faster. No saddle in the product's spin was searched, nor the crossing to it, so the real rate may be higher or lower by powers of ten.", "search": "It's the lowest found in 48 tries with the learned potential OrbMol-v2, refined in PBE0-D3(BJ). Only the potential's own saddle, which lies close by, was followed downhill to both sides.", "check_against_measurements": "This reaction counts as unchecked, as the check had too few cases like it. A check on 9 measured activation energies (of β-hydride elimination from alkyls of B, Al and Ga, and of the decay of SiH4, Si2H6 and GeH4) missed its marks, as only 5 gave a saddle in PBE0. With ωB97M-V added for such saddles, 9 of the same cases give one, and ωB97M-V is off by a mean of 10 kJ/mol (6.3%), and most on Si2H6, whose saddle lies under its products. Its changes between like molecules are 83% off, and too few are clear for a verdict.", "notes": ["The saddle is a singlet, and leads to products of that spin or to their complex. Reaching the triplet product needs a change of spin, and a saddle in that spin may lie lower.", "In enthalpy the saddle lies below the separate products, so parting those takes more than this barrier."], "from_the_separate_reactants_to_the_saddle_without_tunnelling": {"enthalpy_at_298_K_kJ_per_mol": {"ωB97M-V": 197.7, "PBE0-D3(BJ)": 195.0, "r²SCAN-D4": 203.6, "ωB97M(2)": 205.9, "CCSD(T)": 199.8}, "agreement": "The 5 values agree on its sign. They span 11 kJ/mol, or 6% of ωB97M-V's.", "its_parts_kJ_per_mol": {"ωB97M-V electronic energy": 202.2, "spin–orbit shift": 0.0, "PBE0-D3(BJ) zero-point energy": -3.9, "heating to 298 K": -0.6}, "PBE0-D3(BJ)_entropy_at_298_K_J_per_mol_K": 8, "ωB97M-V_Gibbs_energy_at_1_bar_kJ_per_mol": {"298 K": 195, "500 K": 194, "700 K": 194}, "D3(BJ)_dispersion's_part_of_PBE0's_value_kJ_per_mol": 1.6}, "saddle_in_PBE0-D3(BJ)": {"imaginary_wavenumber_cm⁻¹": 1234, "breaking": [{"bond": "Ti–H", "length_Å": 1.867, "order": 0.47}, {"bond": "Ti–N", "length_Å": 1.998, "order": 0.72}], "forming": [{"bond": "N–H", "length_Å": 1.308, "order": 0.45}], "moving_hydrogen's_intrinsic_charge_e": 0.0, "centre's_intrinsic_charge_e": 0.89, "atoms_Å": "Ti 0.000 0.000 0.000; H 1.242 -1.047 0.921; C -2.782 1.902 -0.475; C -1.922 2.348 0.689; N -0.795 1.485 0.914; C -0.004 1.897 2.050; H -2.201 1.862 -1.398; H -3.190 0.905 -0.296; H -3.616 2.591 -0.621; H -2.540 2.393 1.601; H -1.578 3.381 0.516; H -0.576 1.847 2.990; H 0.882 1.258 2.160; H 0.370 2.926 1.944; C -1.612 -2.105 2.807; C -0.175 -1.724 2.511; N 0.107 -1.676 1.083; C 0.346 -2.976 0.483; H -1.859 -3.091 2.411; H -1.782 -2.129 3.886; H -2.293 -1.377 2.363; H 0.033 -0.737 2.931; H 0.515 -2.426 2.997; H -0.572 -3.567 0.467; H 0.684 -2.846 -0.545; H 1.113 -3.534 1.036; C -2.101 -1.655 -2.325; C -1.068 -0.705 -2.892; N -0.214 -0.171 -1.874; C 0.810 0.723 -2.357; H -2.754 -2.033 -3.113; H -1.620 -2.508 -1.842; H -2.718 -1.153 -1.578; H -0.468 -1.228 -3.655; H -1.578 0.114 -3.428; H 1.410 1.111 -1.509; H 1.535 0.233 -3.022; H 0.396 1.597 -2.882"}}, "rates": {"method": "Transition-state theory for this one path, with no tunnelling or recrossing. It's capped where the step or its reverse would outrun the collisions of hard spheres 5 Å across. No saddle in the product's spin was searched, nor the crossing to it, so the real rate may be higher or lower by powers of ten. It's the forward rate alone, in the high-pressure limit, so a small molecule at a reactor's pressure can be far slower, and a surface far faster. The rates aren't checked against measurements, and an error of 10 kJ/mol changes one 8-fold at 300 °C. The methods share their entropies, whose error can be tenfold too, and isn't in the spread.", "200 °C": {"log10_of_the_rate_per_s": {"ωB97M-V": -8.5, "PBE0-D3(BJ)": -8.2, "r²SCAN-D4": -9.1, "ωB97M(2)": -9.4, "CCSD(T)": -9.1}, "spread_across_methods_in_powers_of_ten": 1.2, "in_ωB97M-V": {"set_by": "the saddle", "ΔH_kJ_per_mol": 196, "log10_of_the_prefactor_of_exp(−ΔH/RT)_per_s": 13.2}}, "300 °C": {"log10_of_the_rate_per_s": {"ωB97M-V": -4.6, "PBE0-D3(BJ)": -4.4, "r²SCAN-D4": -5.2, "ωB97M(2)": -5.4, "CCSD(T)": -4.8}, "spread_across_methods_in_powers_of_ten": 1.0, "in_ωB97M-V": {"set_by": "the saddle", "ΔH_kJ_per_mol": 195, "log10_of_the_prefactor_of_exp(−ΔH/RT)_per_s": 13.2}}, "400 °C": {"log10_of_the_rate_per_s": {"ωB97M-V": -1.9, "PBE0-D3(BJ)": -1.7, "r²SCAN-D4": -2.4, "ωB97M(2)": -2.6, "CCSD(T)": -2.1}, "spread_across_methods_in_powers_of_ten": 0.8, "in_ωB97M-V": {"set_by": "the saddle", "ΔH_kJ_per_mol": 194, "log10_of_the_prefactor_of_exp(−ΔH/RT)_per_s": 13.2}}}, "species": [{"species": "TiH(NEtMe)3", "name": "tris(ethylmethylamido)hydridotitanium", "formula": "C9H25N3Ti", "spin": "singlet", "starts_relaxed": {"by the learned potential": 56, "by DFT, until clearly higher": 2}, "in_PBE0-D3(BJ)": {"bonds_to_the_centre": [{"ligand": "H", "count": 1, "distances_Å": {"Ti–H": 1.743}, "bond_order": 0.76, "relaxed_force_constant_N_per_m": 150, "ligand's_intrinsic_charge_e": -0.39}, {"ligand": "NEtMe", "count": 3, "distances_Å": {"Ti–N": 1.878}, "bond_order": 1.03, "relaxed_force_constant_N_per_m": 323, "ligand's_intrinsic_charge_e": -0.27}], "angles_degrees": {"H–Ti–N": [109], "N–Ti–N": [110]}, "centre's_charge_e": {"intrinsic": 1.21, "Bader": 2.03}, "dipole_moment_D": 2.21, "highest_filled_level_eV": -6.25, "orbital_gap_eV": 5.73, "zero_point_energy_kJ_per_mol": 884.0, "entropy_at_298_K_J_per_mol_K": 590, "strongest_harmonic_infrared_bands_[cm⁻¹,km/mol]": [[638, 221], [1011, 247], [1635, 430], [2984, 451], [3125, 196]], "atoms_Å": "Ti 0.000 0.000 0.000; H 1.710 0.310 -0.133; C -3.245 2.030 1.038; C -1.937 2.323 0.318; N -0.838 1.500 0.758; C -0.289 1.852 2.047; H -3.539 0.991 0.877; H -3.159 2.194 2.114; H -4.043 2.676 0.667; H -1.677 3.385 0.446; H -2.080 2.163 -0.754; H -1.022 1.766 2.859; H 0.550 1.191 2.297; H 0.103 2.877 2.051; C -2.352 -2.460 2.036; C -1.053 -1.708 2.287; N -0.268 -1.502 1.095; C 0.421 -2.674 0.606; H -2.170 -3.454 1.623; H -2.911 -2.585 2.966; H -2.976 -1.909 1.329; H -1.287 -0.732 2.718; H -0.455 -2.248 3.035; H -0.266 -3.484 0.327; H 1.009 -2.427 -0.285; H 1.124 -3.068 1.351; C -2.943 -1.115 -2.412; C -1.460 -1.421 -2.259; N -0.700 -0.324 -1.713; C -0.453 0.766 -2.628; H -3.474 -1.976 -2.823; H -3.379 -0.872 -1.441; H -3.114 -0.270 -3.081; H -1.342 -2.284 -1.600; H -1.042 -1.710 -3.235; H 0.146 1.545 -2.141; H 0.113 0.433 -3.507; H -1.378 1.241 -2.981"}}, {"species": "Ti(NEtMe)2", "name": "bis(ethylmethylamido)titanium", "formula": "C6H16N2Ti", "spin": "triplet", "⟨S²⟩_in_ωB97M-V": 2.007, "spins_tried": ["singlet", "triplet"], "electronic_energies_of_other_low_spins_over_this_one_kJ_per_mol": {"broken-symmetry singlet (a mixture of spins, with ⟨S²⟩ = 0.91 in ωB97M-V)": {"ωB97M-V": 25.6, "PBE0-D3(BJ)": 32.8, "r²SCAN-D4": 30.5, "ωB97M(2)": 28.8}}, "starts_relaxed": {"by the learned potential": 82, "by DFT, until clearly higher": 6}, "in_PBE0-D3(BJ)": {"bonds_to_the_centre": [{"ligand": "NEtMe", "count": 2, "distances_Å": {"Ti–N": 1.901}, "bond_order": 0.96, "relaxed_force_constant_N_per_m": 305, "ligand's_intrinsic_charge_e": -0.38}], "angles_degrees": {"N–Ti–N": [133]}, "centre's_charge_e": {"intrinsic": 0.76, "Bader": 1.24}, "centre's_intrinsic_spin_population": 2.07, "dipole_moment_D": 0.65, "highest_filled_level_eV": -4.3, "orbital_gap_eV": 3.18, "zero_point_energy_kJ_per_mol": 574.1, "entropy_at_298_K_J_per_mol_K": 489, "strongest_harmonic_infrared_bands_[cm⁻¹,km/mol]": [[602, 100], [1290, 118], [2951, 133], [2970, 256], [2994, 119]], "atoms_Å": "Ti 0.000 0.000 0.000; C -1.389 1.594 3.099; C -0.223 1.581 2.120; N 0.345 0.281 1.848; C 1.015 -0.333 2.956; H -1.075 1.253 4.087; H -2.188 0.935 2.754; H -1.794 2.603 3.209; H 0.554 2.283 2.461; H -0.586 2.011 1.160; H 1.797 0.322 3.368; H 0.335 -0.585 3.780; H 1.493 -1.259 2.635; C 1.728 -2.979 0.168; C 1.169 -2.651 -1.199; N 0.464 -1.402 -1.205; C -0.079 -1.059 -2.497; H 0.927 -3.048 0.908; H 2.259 -3.932 0.153; H 2.427 -2.206 0.496; H 1.990 -2.626 -1.934; H 0.501 -3.464 -1.527; H -0.609 -0.092 -2.455; H 0.699 -0.951 -3.267; H -0.811 -1.796 -2.857"}}, {"species": "HNEtMe", "name": "ethylmethylamine", "formula": "C3H9N", "smiles": "CCNC", "spin": "singlet"}], "notes_on_the_results": {"doubts": ["ωB97M-V's reaction energy is 40 kJ/mol below CCSD(T)'s 264 (both electronic), so the main value is unsure.", "The DFT code warned of the saddle in ωB97M-V (changed spin), so that method's value is less sure.", "The DFT code warned of the saddle in ωB97M(2) (changed spin), so that method's value is less sure.", "The DFT code warned of the saddle in r²SCAN-D4 (changed spin), so that method's value is less sure."]}, "run_times": ["search over shapes, conformers and spins, with the learned potential OrbMol-v2, 3 runs (13 to 38 atoms): 16 to 520 s each on 4 vCPUs (AMD EPYC).", "PBE0-D3(BJ) relaxations and vibrations, in the DFT code (38 atoms): 373 s on 16 vCPUs (AMD EPYC).", "single points in four functionals, with PBE0's charges and bond orders, in the DFT code, 2 runs (38 atoms): 181 to 403 s each on 16 vCPUs (AMD EPYC).", "PBE0-D3(BJ) relaxations and vibrations, in the DFT code (25 atoms): 1,729 s on 8 vCPUs (AMD EPYC).", "single points in four functionals, with PBE0's charges and bond orders, in the DFT code, 2 runs (25 atoms): 420 to 801 s each on 8 vCPUs (AMD EPYC).", "PBE0-D3(BJ) relaxations and vibrations, in the DFT code (13 atoms): 25 s on 4 vCPUs (AMD EPYC).", "single points in four functionals, with PBE0's charges and bond orders, in the DFT code (13 atoms): 39 s on 4 vCPUs (AMD EPYC).", "CCSD(T) in a triple-zeta basis, and MP2 in a quadruple-zeta one, in the DFT code, 3 runs (25 to 38 atoms): 83 to 189 s each on one H200.", "CCSD(T) in a triple-zeta basis, and MP2 in a quadruple-zeta one, in the DFT code (13 atoms): 26 s on 8 vCPUs (AMD EPYC).", "search for the saddle point, with the learned potential OrbMol-v2 (38 atoms): 1,514 s on 4 vCPUs (AMD EPYC).", "PBE0-D3(BJ) saddle search and vibrations, in the DFT code (38 atoms): 638 s on 16 vCPUs (AMD EPYC)."]}